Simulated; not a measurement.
{"formula": "Sr8Rh2Pd", "space_group": "P-1", "property": "electric field gradients and quadrupole couplings", "method": {"name": "r²SCAN", "program": "our DFT code", "known_error": "These runs use our DFT code's usual PAW data, as the ground state did."}, "notes": ["The gradients are for atoms at rest. Vzz is the tensor's principal value of largest size. A coupling is the size of eQVzz/h, for the isotope's tabulated quadrupole moment Q (Stone, IAEA, INDC(NDS)-0833, 2021). A site's number counts its element's sites in the structure's order.", "The gradients are those of the magnetic state, whose order, uneven filling of the orbitals or slight distortion can give a site a gradient or an asymmetry that the structure's symmetry forbids. Where it makes a site's atoms differ, the largest is given. An NQR line leaves out the hyperfine field of that order, which would split it."], "caution": "Some of these results are doubtful; see the notes after them.", "structure": {"cell": {"a": 6.675, "b": 8.069, "c": 8.497, "alpha": 78.14, "beta": 88.51, "gamma": 81.51}, "sites": [["Sr", "2i", 0.199, 0.1911, 0.7008], ["Sr", "2i", 0.2248, 0.1593, 0.2231], ["Sr", "2i", 0.2668, 0.6592, 0.0846], ["Sr", "2i", 0.3141, 0.666, 0.5823], ["Rh", "2i", 0.1398, 0.4543, 0.3982], ["Pd", "1a", 0, 0, 0]], "relaxed_in": "r²SCAN", "starting_structure": "a calculated one from the Alexandria database"}, "values": {"sites": {"Sr1": {"Vzz_1e21_V_per_m2": -6.68, "asymmetry": 0.2, "isotope": "87Sr", "quadrupole_coupling_size_MHz": 49.2, "highest_NQR_line_MHz": 8.18}, "Sr2": {"Vzz_1e21_V_per_m2": -5.93, "asymmetry": 0.04, "isotope": "87Sr", "quadrupole_coupling_size_MHz": 43.7, "highest_NQR_line_MHz": 7.29}, "Sr3": {"Vzz_1e21_V_per_m2": -5.05, "asymmetry": 0.3, "isotope": "87Sr", "quadrupole_coupling_size_MHz": 37.2, "highest_NQR_line_MHz": 6.16}, "Sr4": {"Vzz_1e21_V_per_m2": -5.53, "asymmetry": 0.35, "isotope": "87Sr", "quadrupole_coupling_size_MHz": 40.8, "highest_NQR_line_MHz": 6.73}, "Rh": {"Vzz_1e21_V_per_m2": -3.54, "asymmetry": 0.32}, "Pd": {"Vzz_1e21_V_per_m2": -4.34, "asymmetry": 0.92, "Vzz_axis": "at 59° to its shortest bond (to Sr)", "isotope": "105Pd", "quadrupole_coupling_size_MHz": 69.3, "highest_NQR_line_MHz": 18.6}}}, "ground_state": {"method": "r²SCAN", "program": "our DFT code", "energy_above_hull_meV_per_atom": 51, "magnetic_order": "ferromagnetic", "kind_of_order_is_decided_in_this_method": false}, "notes_on_the_results": {"notes": ["By Löwdin's projections in our DFT code, Pd's d orbitals hold 9.47 electrons, and dxy + dx²−y² − (dxz + dyz)/2 − dz² is −0.03, with z along the axis of Vzz. These counts move charge from anions to cations, so they compare only between sites with like neighbours, and to about 0.03 electron. A positive imbalance makes Vzz more positive, but uneven p orbitals, which aren't counted, often outweigh it.", "The gradient at Pd is what is left of large parts that cancel. In our repeats of gradients over 0.3 × 10²¹ V/m² that passed our other checks, our DFT code's and VASP's sizes differed by over a quarter at 3 of 36 sites of Pd.", "At Sr1, Sr2, Sr3, Sr4 and Rh, a coarser mesh of k-points may change the gradient by up to a quarter, or by 0.04 × 10²¹ V/m² where it is small.", "Where the asymmetry is near 1, Vzz's sign and axis say little.", "The remaining notes are on the crystal's structure and ground state.", "The magnetic order is undecided, since a rougher run with opposed spins, which are slight within the atomic spheres, ended near or below parallel spins and wasn't followed up. DFT often gives a metal weak moments that the real one lacks, so this one's may not be real."]}, "run_times": {"this_property": ["Our DFT code, r²SCAN single point with electric field gradients (11 atoms, 480 k-points, spin-polarised): 8.4 min on 16 vCPUs (Intel Xeon).", "Our DFT code, r²SCAN single point with electric field gradients on a coarser k-mesh as a check (11 atoms, 216 k-points, spin-polarised): 4.1 min on 16 vCPUs (Intel Xeon).", "Our DFT code, r²SCAN single point (11 atoms, 216 k-points, spin-polarised): 3.2 min on 16 vCPUs (AMD EPYC).", "Together these used 4.2 vCPU-hours."]}}